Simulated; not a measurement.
{"material": "A free film of θ (C2/m) Al2O3 with (100) faces, 6 layers of cations thick, with its lattice free, bare", "series": ["A free film of θ (C2/m) Al2O3 with (100) faces, 6 layers of cations thick, bare. What changes is the strain."], "method": "Plane-wave PAW DFT in VASP 6.6.1, with static nuclei and a 600 eV cutoff, on a neutral periodic film of Al12O18 with 14 Å of vacuum and a dipole correction. It was cut from the crystal's r²SCAN+rVV10 structure (indexed on a cell of 11.771, 2.904 and 5.610 Å at 90.0°, 104.0° and 90.0°), with a face of 2.904 × 5.610 Å at 90.0°. Energies are on a 3×2 k-mesh that is shifted off Γ. Levels are on a 4×2 one with Γ, which can miss a band's edge, and so are HSE06's energies, as differences from r²SCAN+rVV10's. One-shot HSE06 is HSE06's energy and levels on r²SCAN+rVV10's orbitals, without self-consistency. There is no vibrational energy, substrate or electrode. It began as the film that was found at that lattice with the help of the learned potential PET-MAD, whose search is in its own record, and r²SCAN+rVV10 then relaxed its atoms and its face's cell, with steps from PET-MAD. Areas are those before that, and its bonds are compared with the crystal's with that strain undone. Every atom was free, with no symmetry. The other functionals' values are single points on that structure and on its crystal's. By our own marks, a film keeps its phase if at most a twentieth of its middle layers' bonds break, as few are new, and as vectors they lie within 0.35 Å of the crystal's on average. A bond that moves by over 1.2 Å counts as broken.", "known_errors": ["r²SCAN+rVV10's bare surface energies, as means over Wulff shapes, against 17 measured on oxides, nearly all by calorimetry on powders: 28% off on average (our mark is 25%), and 7 are too large in size; the changes between them are 79% off (mark 50%), and 37 of 49 go the right way. This missed our marks. The measurements disagree too: monoclinic ZrO2 has 3.45 J/m² by its heat of solution (Radha et al., 2009), and 1.93 by that of adsorbing water (Drazin and Castro, 2015).", "r²SCAN+rVV10's shifts of the outer atoms, against 18 from diffraction on TiO2, Al2O3, MgO and ZnO: 64% off on average (our mark is 40%), and 12 are too large in size; 16 of 18 have the right sign. This missed our marks.", "The crystals' ionisation energies in HSE06, one-shot or self-consistent, against 9 from photoemission on oxides and GaN: 7% off on average (our mark is 10%), and 3 are too large in size; the changes between them are 71% off (mark 50%), and 24 of 27 go the right way. This missed our marks.", "A search with twice the effort, from another seed, found a lower form, by over 0.02 J/m², in 0 of 40 bare films that keep their phase. The largest gain was 0.00 J/m², or 0% of their mean surface energy.", "The records give the forms so found, but a film with no such start may have missed as much.", "In PBEsol, Quantum ESPRESSO's energies for each area differ from VASP's by 1.1% on average, in 82 of our bare films.", "On average over the 27 of our bare Al2O3 films that had both, one-shot HSE06 differs from self-consistent HSE06 by 0.2% in the energy for each area, +0.06 eV (+0.8%) in the ionisation energy and -0.01 eV (-0.2%) in the gap."], "thickness_at_the_crystal's_density_nm": 1.71, "r²SCAN+rVV10_phase": "Of the 28 bonds that its middle has as cut, it has broken 0, and it has made 0 new. As vectors they lie 0.02 Å from the crystal's. The coordination there is 4.9. So it keeps its phase.", "energies": {"about": "The film's energy over that of its crystal, for the area of its two faces, so it's their mean.", "surface_energy_J_per_m2": {"r²SCAN+rVV10": 0.968, "r²SCAN": 0.775, "PBEsol": 0.732, "LDA": 0.874, "one-shot HSE06": 0.652, "HSE06": 0.651, "spread_as_percent_of_the_main_value": 33}, "the_compound's_usual_phase": "α (corundum, R-3c)", "the_film's_energy_over_that_phase's_crystal_meV_per_cation": {"r²SCAN+rVV10": 240.9, "r²SCAN": 185.9, "PBEsol": 218.7, "LDA": 275.8, "one-shot HSE06": 155.7, "HSE06": 155.2}, "its_own_crystal's_part_of_that_meV_per_cation": {"r²SCAN+rVV10": 76.9, "r²SCAN": 54.6, "PBEsol": 94.7, "LDA": 127.8, "one-shot HSE06": 45.1, "HSE06": 44.9}}, "r²SCAN+rVV10_stress": {"principal_strains_percent": [-0.68, -1.17], "energy_gained_by_freeing_the_lattice_meV_per_cation": 5.1}, "levels_eV": {"the_top's_vacuum_over_the_bottom's": {"r²SCAN+rVV10": 0.0, "r²SCAN": 0.0, "PBEsol": 0.0, "LDA": 0.0, "HSE06": 0.0}, "about_the_edges": "Against the vacuum beside each face. The film's own edges are its last filled and first empty levels, wherever in the film they lie. The crystal's edges are those of the bulk, placed by the mean potential at the middle layers' cations, so they leave out surface states and confinement.", "the_film's_own_edges": {"r²SCAN+rVV10": {"top": {"ionisation_energy": 7.18, "electron_affinity": 1.85}, "bottom": {"ionisation_energy": 7.18, "electron_affinity": 1.85}, "gap": 5.33}, "one-shot HSE06": {"top": {"ionisation_energy": 8.03, "electron_affinity": 1.74}, "bottom": {"ionisation_energy": 8.03, "electron_affinity": 1.74}, "gap": 6.29}, "HSE06": {"top": {"ionisation_energy": 7.97, "electron_affinity": 1.66}, "bottom": {"ionisation_energy": 7.96, "electron_affinity": 1.66}, "gap": 6.3}}, "the_crystal's_edges": {"r²SCAN+rVV10": {"top": {"ionisation_energy": 7.04, "electron_affinity": 1.48}, "bottom": {"ionisation_energy": 7.04, "electron_affinity": 1.48}, "gap": 5.56}, "one-shot HSE06": {"top": {"ionisation_energy": 7.88, "electron_affinity": 1.32}, "bottom": {"ionisation_energy": 7.88, "electron_affinity": 1.31}, "gap": 6.57}, "HSE06": {"top": {"ionisation_energy": 7.82, "electron_affinity": 1.21}, "bottom": {"ionisation_energy": 7.82, "electron_affinity": 1.2}, "gap": 6.61}}}, "r²SCAN+rVV10_structure": {"about": "Coordinations are Hoppe's effective ones, with their weighted bond lengths. An anion's charge is Bader's, with its hydrogens'. A face's anions are those down to 1.2 Å under its outer layer of cations.", "space_group_within_0.05_A": "P2/m", "its_cut_leaves_two_like_faces": true, "the_crystal": {"coordination": 4.9, "bond_A": 1.85, "bader_charge_e": 2.5, "anions": ["4 O on 3 cations at 1.81 Å, -1.66 e", "2 O on 4 cations at 1.93 Å, -1.68 e"]}, "layers_of_cations_from_the_top": {"coordination": [4.5, 4.9, 4.9, 4.9, 4.9, 4.5], "bond_A": [1.832, 1.842, 1.845, 1.845, 1.842, 1.832], "bader_charge_e": [2.5, 2.5, 2.5, 2.5, 2.5, 2.5]}, "spacings_between_them_A": [2.858, 2.879, 2.862, 2.879, 2.858], "their_changes_from_the_crystal's_percent": [0.6, 0.4, 0.7, 0.4, 0.6], "each_face's_anions_and_any_foreign_ones_inside": {"top": ["2 O on 3 cations at 1.86 Å, -1.66 e"], "bottom": ["2 O on 3 cations at 1.86 Å, -1.66 e"]}, "cell_A": [[2.87, 0.0, 0.0], [0.0, 5.572, 0.0], [0.0, 0.0, 29.5]], "fractional_positions": {"O": "0.4984 0.6887 0.7619; 0.4984 0.2509 0.7610; 0.9984 0.9655 0.6981; 0.9984 0.4751 0.6914; 0.4984 0.1913 0.6312; 0.4984 0.7428 0.6274; 0.9985 0.9515 0.5676; 0.9984 0.4997 0.5635; 0.4985 0.2152 0.5016; 0.4985 0.7321 0.4984; 0.9985 0.4476 0.4365; 0.9985 0.9958 0.4324; 0.4985 0.2044 0.3726; 0.4985 0.7559 0.3688; 0.9986 0.4721 0.3086; 0.9986 0.9817 0.3019; 0.4986 0.6963 0.2390; 0.4985 0.2585 0.2381", "Al": "0.9984 0.4705 0.7531; 0.4984 0.9687 0.7329; 0.4984 0.4687 0.6581; 0.9984 0.9815 0.6341; 0.4984 0.7128 0.5615; 0.9985 0.2233 0.5355; 0.9985 0.7240 0.4645; 0.4985 0.2345 0.4385; 0.9985 0.9658 0.3659; 0.4986 0.4786 0.3419; 0.4986 0.9785 0.2671; 0.9986 0.4767 0.2469"}}, "run_times": ["a crystal's r²SCAN+rVV10 relaxation in VASP, with steps from PET-MAD (10 atoms): 394 s on 16 vCPUs (Intel Xeon).", "a search of the faces with the learned potential PET-MAD, 2 runs (30 atoms): 176 to 583 s each on 16 vCPUs (AMD EPYC, Intel Xeon).", "a film's r²SCAN+rVV10 relaxation in VASP, with steps from PET-MAD, 2 runs (30 atoms): 309 to 564 s each on 16 vCPUs (AMD EPYC).", "relaxations with the learned potential PET-MAD (30 atoms): 32 s on 8 vCPUs (Intel Xeon).", "a film's single points in VASP, in r²SCAN+rVV10, r²SCAN, PBEsol and the LDA, with Bader's charges by critic2 (30 atoms): 368 s on 16 vCPUs (AMD EPYC).", "a film's one-shot HSE06 single point in VASP, after one in r²SCAN+rVV10 (30 atoms): 242 s on 16 vCPUs (Intel Xeon).", "a film's HSE06 single point in VASP, after one in r²SCAN+rVV10 (30 atoms): 684 s on 32 vCPUs (AMD EPYC).", "a crystal's single points in VASP, in r²SCAN+rVV10, r²SCAN, PBEsol and the LDA, with Bader's charges by critic2, 2 runs (10 atoms): 132 to 185 s each on 8 vCPUs (AMD EPYC).", "a crystal's one-shot HSE06 single point in VASP, after one in r²SCAN+rVV10, 3 runs (10 atoms): 91 to 212 s each on 8 vCPUs (AMD EPYC).", "a crystal's HSE06 single point in VASP, after one in r²SCAN+rVV10 (10 atoms): 283 s on 16 vCPUs (AMD EPYC).", "a crystal's single points in VASP, in r²SCAN+rVV10, r²SCAN, PBEsol and the LDA, with Bader's charges by critic2 (10 atoms): 132 s on 16 vCPUs (AMD EPYC).", "a crystal's HSE06 single point in VASP, after one in r²SCAN+rVV10, 2 runs (10 atoms): 512 to 780 s each on 32 vCPUs (AMD EPYC).", "a crystal's r²SCAN+rVV10 relaxation in VASP, with steps from PET-MAD (10 atoms): 409 s on 8 vCPUs (AMD EPYC)."]}